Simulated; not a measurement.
{"title": "an adsorbed MoI₂ taking I from the terrace, and leaving as MoI₃, on Mo(110) with 4 I on the cell's terrace", "sort": "a metal adatom's uptake of a ligand, and its desorption", "process": "chemical etching, by neutral molecules or atoms in a vacuum, with no ions, light or solvent", "equation": "*MoI₂ + *I → MoI₃(g)", "notation": "A star marks an atom or group that is bound to the metal, and (g) one molecule in the gas. The adatom is written with every ligand that touches it, whether or not that also touches the terrace.", "surface": "Mo(110), with one Mo adatom as *MoI₂, and 4 further I on the terrace in each cell (3.6 per nm²). A learned potential relaxed 240 arrangements, and DFT 3 of the lowest that have just those ligands on the adatom, a further I near it and a whole terrace. The lowest that kept those ligands and the terrace in DFT is used, and another form may be lower.", "series": [{"series": "A metal's adatom takes a ligand from the terrace and desorbs (the element that it takes: I; the atoms of that element that it already has: 2; its other ligands, which are O atoms: 0; the atoms of that element on the cell's terrace: 4)", "what_changes": "the metal and its face", "here": "Mo on Mo(110)"}, {"series": "A metal's adatom takes a ligand from the terrace and desorbs (the metal and its face: Mo on Mo(110); the atoms of that element that it already has: 2; its other ligands, which are O atoms: 0; the atoms of that element on the cell's terrace: 4)", "what_changes": "the element that it takes", "here": "I"}, {"series": "A metal's adatom takes a ligand from the terrace and desorbs (the metal and its face: Mo on Mo(110); the element that it takes: I; its other ligands, which are O atoms: 0; the atoms of that element on the cell's terrace: 4)", "what_changes": "the atoms of that element that it already has", "here": 2}, {"series": "A metal's adatom takes a ligand from the terrace and desorbs (the metal and its face: Mo on Mo(110); the element that it takes: I; the atoms of that element that it already has: 2; its other ligands, which are O atoms: 0)", "what_changes": "the atoms of that element on the cell's terrace", "here": 4}], "method": {"slab": "The slab was cut from the bulk crystal, with 4 atomic layers. The lowest 2 are held at the bulk's places. For this record DFT relaxed all but the 32 held atoms of the slab's 71 (Mo₆₅I₆), in a periodic cell of 10.89 by 10.89 Å at 109° (1.12 nm²) that is 22.5 Å high.", "dft": "Plane-wave PAW DFT, with a cutoff of 510 eV (around which the plane waves fade out), a 3×3 mesh of k-points centred on Γ, Gaussian smearing of 0.2 eV and a dipole correction. Each gas is one molecule in a box, at the same cutoff. Structures were converged on r²SCAN+rVV10's own forces, to 0.03 eV/Å unless a doubt says otherwise, by our optimiser, in which a learned potential only chooses the next point. Each energy is then a single point with a search for lower electronic states, magnetic ones included. The values in rev-vdW-DF2 and RPBE are such single points on r²SCAN+rVV10's structures, and not those methods' own minima or saddles. RPBE has no dispersion term, so can put a state that dispersion binds, as it does a large adsorbed molecule, far too high.", "search": "Paths were searched with the potential PET-MAD (PET-MAD-S 1.6, learned from r²SCAN without spin), with D3(BJ) added. From 8 choices of reacting atoms it relaxed 388 poses with the bonds half made, tried to climb from 22 of them to saddles, and drove the bonds from 40 other starts, and found 44 paths, repeats included. The choices were of these sorts: with I pulled along the terrace; with I pulled off the terrace. 3 of the lowest paths were then tried in DFT. The record gives the lowest, preferring those without side reactions. Each saddle has a negative curvature in DFT, and was followed down on both sides. A lower path, or another reaction altogether, may exist. Beside those counts, a second search from 58 new starts, with another learned potential, offered DFT one further path.", "zero_point_terms": "They are harmonic, from the vibrations of 8 atoms at and around the reacting bonds, with all the others held.", "warnings": "The optimiser's points go through the program's interface for dynamics, which can warn of a trajectory's energy whenever the search jumps to an unrelated structure. A real change of electronic state at a given structure shows against its single point, and is then listed as a doubt."}, "known_errors": ["This sort of step hasn't been checked against measurements. In a related check of 14 measured bonds of H, O, Cl and I atoms to metals, r²SCAN+rVV10 overbound by a mean 12% (28% in the four with a halogen), where RPBE erred by 5%.", "In 25 such steps whose site and path were searched again, from other seeds and harder, the barrier moved by a mean 0.09 eV (16%). It fell by 0.1 to 0.2 eV in four, and rose by 0.1 to 0.5 eV in six. ", "Energies are electronic ones, extrapolated to no smearing, with no zero-point, thermal or entropy terms and no spin–orbit coupling. They hold for this slab and coverage, and the slab's size wasn't varied for this case.", "The adatom stands for one that a step edge, an ion or earlier etching has supplied, and the cost of making it isn't included. Real metals often etch through a thicker reacted layer, or as dimers and trimers, which weren't calculated."], "doubts": ["The leaving molecule has an open shell, for which semilocal DFT without spin–orbit coupling is less sure. That bears only on the energies to the gas.", "Some of these results are doubtful; see the notes after them."], "reacting_bonds": {"mechanism_searched": "The adatom binds one more I, which may also stay bound to the terrace. The path ends at the adsorbed MoI₃, if that has a minimum, and the desorption is then given only as an energy.", "bonds_to_form": ["Mo65–I68"], "bonds_free_to_break_or_stay": ["Mo54–I68", "Mo55–I68", "Mo59–I68"]}, "outcome": "One saddle was found on the path. The step's largest rise is from the path's end to the products apart. At the barrier's saddle another adsorbed I moves most. The barrier counts from before a move of 1.5 Å to the path's start, whose own saddle wasn't located. At the path's end the new ligand is on 3 terrace atoms.", "values": [{"quantity": "barrier", "definition": "The energy of the saddle less that of the surface before the step. The path itself starts 0.21 eV above the latter, and no barrier between those two was calculated.", "eV": {"r²SCAN+rVV10": 0.21, "rev-vdW-DF2": 0.24, "RPBE": 0.27}, "agreement": "The slab's 2 methods with dispersion span 0.03 eV, or 14% of r²SCAN+rVV10's value.", "zero_point_term_to_add_eV": {"r²SCAN+rVV10": 0.0}}, {"quantity": "reverse barrier", "definition": "The energy of the saddle less that of the path's end.", "eV": {"r²SCAN+rVV10": 0.31, "rev-vdW-DF2": 0.25, "RPBE": 0.26}, "agreement": "The slab's 2 methods with dispersion span 0.06 eV, or 19% of r²SCAN+rVV10's value.", "zero_point_term_to_add_eV": {"r²SCAN+rVV10": -0.01}}, {"quantity": "largest rise", "definition": "Each method's own largest rise from one state to a later one, between the reactants and the products, among the states that it calculated. In r²SCAN+rVV10 it's from the path's end to the products apart.", "eV": {"r²SCAN+rVV10": 6.79, "rev-vdW-DF2": 6.74, "RPBE": 4.27}, "agreement": "The slab's 2 methods with dispersion span 0.05 eV, or 1% of r²SCAN+rVV10's value.", "zero_point_term_to_add_eV": {"r²SCAN+rVV10": -0.03}}, {"quantity": "reaction energy", "definition": "The energy of the products apart less that of the surface before the step. It's negative where the step releases energy. The surface after is the lowest of 3 relaxed forms.", "eV": {"r²SCAN+rVV10": 6.69, "rev-vdW-DF2": 6.73, "RPBE": 4.27}, "agreement": "The slab's 2 methods with dispersion agree on the sign, and span 0.04 eV, or 1% of r²SCAN+rVV10's value. RPBE, without dispersion, has the same sign as r²SCAN+rVV10.", "zero_point_term_to_add_eV": {"r²SCAN+rVV10": -0.03}}, {"quantity": "reaction energy before anything leaves", "definition": "The energy of the path's end less that of the surface before the step. The path's end may not be the adsorbed product's lowest form.", "eV": {"r²SCAN+rVV10": -0.1, "rev-vdW-DF2": -0.01, "RPBE": 0.01}, "agreement": "The slab's 2 methods with dispersion agree on the sign, and span 0.09 eV.", "zero_point_term_to_add_eV": {"r²SCAN+rVV10": 0.0}}, {"quantity": "desorption energy of what leaves", "definition": "The energy of the products apart less that of the path's end. It includes the surface's relaxation afterwards, and no barrier to it was searched for. The path's end may not be the adsorbed product's lowest form.", "eV": {"r²SCAN+rVV10": 6.79, "rev-vdW-DF2": 6.74, "RPBE": 4.26}, "agreement": "The slab's 2 methods with dispersion agree on the sign, and span 0.05 eV, or 1% of r²SCAN+rVV10's value. RPBE, without dispersion, has the same sign as r²SCAN+rVV10.", "zero_point_term_to_add_eV": {"r²SCAN+rVV10": -0.03}}], "rate_constants": {"about": "log₁₀ of rates in s⁻¹ over one saddle at one site, by harmonic transition-state theory. Each takes its method's energies, and r²SCAN+rVV10's quantum vibrations of the atoms that the zero-point terms cover, with those under 50 cm⁻¹ raised to that. The spread is that of the methods with dispersion. It isn't the whole error, since tunnelling, other paths, anharmonic motion and the other atoms' entropy are left out. None is given where a barrier is too low for the theory, or from a molecule that the method binds by under 3kT. They haven't been checked against measurements, and aren't rates of growth or etching.", "tables": [{"of": "From the surface before the step over the saddle. The products lie above this saddle, so the whole step can be far slower.", "rates": [{"celsius": 25, "log10_per_second": {"r²SCAN+rVV10": 8.7, "rev-vdW-DF2": 8.3, "RPBE": 7.7}, "spread_in_decades": 0.4}, {"celsius": 250, "log10_per_second": {"r²SCAN+rVV10": 10.2, "rev-vdW-DF2": 10.0, "RPBE": 9.7}, "spread_in_decades": 0.2}, {"celsius": 600, "log10_per_second": {"r²SCAN+rVV10": 11.1, "rev-vdW-DF2": 10.9, "RPBE": 10.7}, "spread_in_decades": 0.2}]}, {"of": "Backwards from the path's end over the saddle.", "rates": [{"celsius": 25, "log10_per_second": {"r²SCAN+rVV10": 7.2, "rev-vdW-DF2": 8.2, "RPBE": 8.1}, "spread_in_decades": 1.0}, {"celsius": 250, "log10_per_second": {"r²SCAN+rVV10": 9.5, "rev-vdW-DF2": 10.0, "RPBE": 10.0}, "spread_in_decades": 0.5}, {"celsius": 600, "log10_per_second": {"r²SCAN+rVV10": 10.7, "rev-vdW-DF2": 11.0, "RPBE": 11.0}, "spread_in_decades": 0.3}]}]}, "notes": ["In the surface after the step the other adsorbed I atoms are in the lowest arrangement that was relaxed for this record, so the energies to the gas include their rearranging.", "A separate search found no form of the adsorbed product that lies more than 0.05 eV below the path's end in r²SCAN+rVV10."], "states": {"about": "All of these are r²SCAN+rVV10's, unless a key names another method. An atom's number is its place in the cell, and a bonded neighbour is any atom within about 1.3 times the sum of the covalent radii, which at a saddle can be a mere contact. Energies count from the surface before the step, with any arriving gas far away. An imaginary wavenumber is from DFT's curvature along a direction that the optimiser's model gave, so its size is a lower limit. Atoms' moments are Hirshfeld's. Where a molecule has no bound empty level, its LUMO is a state of its box. A d band's centre is taken from 10 eV below the Fermi level to 5 eV above. The dipole is the whole cell's, and is positive where its positive end is on top.", "in_order": [{"state": "the surface before the step", "is": "a minimum", "energy_eV": 0.0, "lengths_Å": {"Mo65–I68": 3.72, "Mo54–I68": 2.94, "Mo55–I68": 2.83, "Mo59–I68": 2.81}, "bonded_neighbours_Å": {"Mo54": "11 Mo at 2.54 to 3.22, I68 2.94", "Mo55": "10 Mo at 2.61 to 3.18, I68 2.83", "Mo59": "10 Mo at 2.63 to 3.22, I68 2.81", "Mo65": "Mo49 2.34, Mo54 2.54, Mo53 2.81, Mo50 3.09, I66 2.73, I67 2.85", "I68": "Mo59 2.81, Mo55 2.83, Mo54 2.94"}, "bader_charges_e": {"Mo54": 0.14, "Mo55": 0.08, "Mo59": 0.08, "Mo65": 0.3, "I68": -0.44}, "work_function_eV": 4.14, "d_band_centres_from_the_fermi_level_eV": {"Mo54": -0.5, "Mo55": -0.43, "Mo59": -0.46, "Mo65": -0.28}, "dipole_e_Å": 0.4}, {"state": "the path's start", "is": "a minimum", "energy_eV": 0.21, "lengths_Å": {"Mo65–I68": 3.19, "Mo54–I68": 2.89, "Mo55–I68": 2.85, "Mo59–I68": 3.0}, "other_bonds_since_the_reactants": "Mo49–I66 and Mo61–I66 formed, and Mo61–I69 parted"}, {"state": "the saddle", "is": "a saddle", "energy_eV": 0.21, "lengths_Å": {"Mo65–I68": 3.15, "Mo54–I68": 2.88, "Mo55–I68": 2.85, "Mo59–I68": 3.07}, "angles_deg": {"Mo54–I68–Mo65": 48, "Mo55–I68–Mo65": 98, "Mo59–I68–Mo65": 105}, "imaginary_wavenumber_per_cm": 12, "bonded_neighbours_Å": {"Mo54": "11 Mo at 2.44 to 3.20, I68 2.88", "Mo55": "10 Mo at 2.60 to 3.20, I68 2.85", "Mo59": "10 Mo at 2.65 to 3.15, I68 3.07", "Mo65": "Mo54 2.44, Mo53 2.50, Mo49 2.56, Mo50 3.36, I66 2.79, I67 2.90, I68 3.15", "I68": "Mo55 2.85, Mo54 2.88, Mo59 3.07, Mo65 3.15"}, "bader_charges_e": {"Mo54": 0.09, "Mo55": 0.07, "Mo59": 0.09, "Mo65": 0.3, "I68": -0.46}, "work_function_eV": 4.02, "dipole_e_Å": 0.47, "other_bonds_since_the_reactants": "Mo49–I66 and Mo61–I66 formed, and Mo61–I69 parted"}, {"state": "the path's end", "is": "a minimum", "energy_eV": -0.1, "lengths_Å": {"Mo65–I68": 2.85, "Mo54–I68": 2.95, "Mo55–I68": 2.91, "Mo59–I68": 4.31}, "bonded_neighbours_Å": {"Mo54": "11 Mo at 2.53 to 3.25, I68 2.95", "Mo55": "10 Mo at 2.65 to 3.14, I68 2.91", "Mo59": "10 Mo at 2.61 to 3.14, I69 2.85", "Mo65": "Mo49 2.49, Mo54 2.53, Mo53 2.54, Mo50 3.31, I68 2.85, I67 2.86, I66 2.90", "I68": "Mo65 2.85, Mo55 2.91, Mo54 2.95, Mo50 2.97"}, "bader_charges_e": {"Mo54": 0.1, "Mo55": 0.04, "Mo59": 0.09, "Mo65": 0.32, "I68": -0.45}, "work_function_eV": 4.0, "dipole_e_Å": 0.48, "other_bonds_since_the_reactants": "Mo49–I66, Mo50–I68, Mo59–I69 and Mo61–I66 formed, and Mo50–I66 and Mo61–I69 parted"}, {"state": "the surface after the step", "is": "a minimum", "bonded_neighbours_Å": {"Mo54": "10 Mo at 2.63 to 3.15", "Mo55": "10 Mo at 2.67 to 3.16, I69 2.84", "Mo59": "10 Mo at 2.64 to 3.15"}, "bader_charges_e": {"Mo54": -0.01, "Mo55": 0.06, "Mo59": -0.08}, "work_function_eV": 4.19, "dipole_e_Å": 0.39}, {"state": "the leaving gas", "is": "a molecule of MoI₃", "lengths_Å": {"Mo65–I68": 2.58}, "bonded_neighbours_Å": {"Mo65": "I66 2.58, I67 2.58, I68 2.58", "I68": "Mo65 2.58"}, "bader_charges_e": {"Mo65": 1.09, "I68": -0.36}, "moments_muB": {"molecule": 3.0, "Mo65": 2.84}, "homo_lumo_gap_eV": {"r²SCAN+rVV10": 1.31}}]}, "structures": {"about": "Positions in Å of the reacting groups and the atoms that hold them, with the vacuum along +z. The minima and saddles are r²SCAN+rVV10's. The slab is periodic in its plane, so two bonded atoms may be printed a cell apart.", "the path's start": "Mo49 3.67 5.09 12.68; Mo50 2.70 7.71 12.64; Mo53 6.36 5.07 12.64; Mo54 5.46 7.73 12.58; Mo55 4.47 10.34 12.65; Mo56 7.31 2.55 12.65; Mo59 7.29 10.22 12.58; Mo61 0.97 5.14 12.60; Mo65 5.11 6.23 14.46; I66 2.40 6.20 15.12; I67 6.72 3.95 15.27; I68 5.74 9.32 14.98", "the saddle": "Mo49 3.66 5.08 12.67; Mo50 2.70 7.70 12.63; Mo53 6.36 5.07 12.64; Mo54 5.46 7.73 12.58; Mo55 4.47 10.33 12.65; Mo56 7.31 2.55 12.65; Mo59 7.29 10.23 12.60; Mo61 0.97 5.14 12.59; Mo65 5.09 6.22 14.47; I66 2.37 6.14 15.10; I67 6.71 3.95 15.27; I68 5.65 9.26 15.01", "the path's end": "Mo49 3.60 5.08 12.64; Mo50 2.75 7.71 12.59; Mo53 6.35 5.13 12.66; Mo54 5.50 7.71 12.66; Mo55 4.50 10.30 12.59; Mo56 7.29 2.57 12.64; Mo59 7.32 10.23 12.59; Mo61 0.95 5.14 12.67; Mo65 4.90 6.09 14.51; I66 2.32 5.01 15.27; I67 6.67 3.97 15.26; I68 4.08 8.77 15.02"}, "notes_on_the_results": {"doubts": ["Another form of this site took a further ligand with no barrier as DFT relaxed it, and ended 0.15 eV below the one that is used."]}, "run_times": ["search for an adatom's site with the learned potential PET-MAD and D3(BJ), 2 runs (71 atoms): 298 to 582 s each on 16 vCPUs (AMD EPYC, Intel Xeon).", "r²SCAN+rVV10 relaxation, with the learned potential PET-MAD choosing the steps, 10 runs (67 to 71 atoms): 144 to 545 s each on 16 vCPUs (AMD EPYC, Intel Xeon).", "r²SCAN+rVV10 single point, with a search for lower electronic states, 13 runs (67 to 71 atoms): 489 to 1,439 s each on 16 vCPUs (AMD EPYC, AMD EPYC 9755, AMD EPYC 9R45, Intel Xeon).", "r²SCAN+rVV10 relaxations of a molecule in the DFT code, from several shapes and spins (4 atoms): 4,081 s on 8 vCPUs (Intel Xeon).", "starts for a second search with the learned potential PET-MAD and D3(BJ), 2 runs (71 atoms): 215 s each on 8 vCPUs (AMD EPYC).", "searches for saddles and their ends with a learned potential, and not DFT, 2 runs (71 atoms): 20 to 25 s each on one shared H100.", "single points on a second search's paths with the learned potential PET-MAD and D3(BJ), 2 runs (71 atoms): 76 to 81 s each on 4 vCPUs (AMD EPYC).", "search for the step's paths with the learned potential PET-MAD and D3(BJ), 2 runs (71 atoms): 945 to 1,891 s each on 16 vCPUs (AMD EPYC, Intel Xeon).", "r²SCAN+rVV10 search for saddles and their ends in the DFT code, with the learned potential PET-MAD choosing the steps (71 atoms): 3,401 s on 16 vCPUs (Intel Xeon).", "relaxations with the learned potential PET-MAD and D3(BJ) (67 atoms): 368 s on 8 vCPUs (AMD EPYC).", "r²SCAN+rVV10 relaxation of a molecule in the DFT code, with the learned potential PET-MAD choosing the steps, 2 runs (4 atoms): 111 to 194 s each on 8 vCPUs (Intel Xeon).", "r²SCAN+rVV10 single point of a molecule in the DFT code, with a search for lower electronic states, 2 runs (4 atoms): 51 to 71 s each on 8 vCPUs (Intel Xeon).", "rev-vdW-DF2 single point of a molecule in the DFT code, with a search for lower electronic states (4 atoms): 73 s on 8 vCPUs (Intel Xeon).", "RPBE single point of a molecule in the DFT code, with a search for lower electronic states (4 atoms): 48 s on 8 vCPUs (Intel Xeon).", "rev-vdW-DF2 single point, with a search for lower electronic states, 2 runs (71 atoms): 361 to 391 s each on 16 vCPUs (AMD EPYC).", "RPBE single point, with a search for lower electronic states, 2 runs (71 atoms): 377 to 389 s each on 16 vCPUs (AMD EPYC).", "rev-vdW-DF2 single points on 3 structures in the DFT code, with a search for lower electronic states (71 atoms): 1,120 s on 16 vCPUs (AMD EPYC).", "RPBE single points on 3 structures in the DFT code, with a search for lower electronic states (71 atoms): 986 s on 16 vCPUs (AMD EPYC).", "r²SCAN+rVV10 force constants by finite differences in the DFT code, 4 runs (67 to 71 atoms): 1,899 to 4,003 s each on 16 vCPUs (Intel Xeon).", "r²SCAN+rVV10 force constants by finite differences in the DFT code (4 atoms): 408 s on 8 vCPUs (Intel Xeon)."]}